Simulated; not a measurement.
{"formula": "La3Cu2CoO9", "space_group": "P-3m1", "property": "phonon spectrum", "method": {"name": "harmonic phonons by finite displacements in r²SCAN+U", "program": "Our DFT code for the forces and phonopy 4.13 for the interpolation, with our own scripts for the force constants and sums", "known_error": "In our tests of r²SCAN, 11 of 136 crystals with a measured structure had an imaginary mode, and in 7 crystals whose lowest mode was at 20i to 73i cm⁻¹, VASP's lay within 9 cm⁻¹ of it."}, "notes": ["The force constants are from frozen waves at 6 distinct wavevectors, on a superlattice that is at least 10 Å across.", "Its magnetic state has less symmetry than its space group, as has any distortion that comes with it, which can split modes, and where it makes two kinds of one named point, the softer is listed.", "The electrons are smeared by 0.15 eV, which weakens any anomaly that comes from the Fermi surface.", "The zone's boundary is listed only where a wave doubles the cell.", "r²SCAN can invent an imaginary mode in a magnetic metal: in our test it gave a stable ferromagnet (hcp Co) a large one, in two programs.", "The k-points can move a metal's low modes far: in our tests a denser mesh raised one by half in one metal, and made a large imaginary one real in another.", "The dispersion's lines are in the reciprocal axes of the conventional cell, and run from Γ up to the wave that doubles the primitive cell. A point with * is interpolated, which is least sure for the lowest branches, and can make a real mode imaginary. The moments make some equivalent directions unlike. Each line is only one of those, and its indices don't say which.", "A negative frequency is an imaginary one.", "The remaining notes are on the crystal's structure and ground state.", "r²SCAN binds monovalent Cu in oxides too weakly against divalent Cu and the metal, by about 0.1 eV for each Cu atom in our test against measurement. So it makes Cu₂O unstable against CuO and Cu, though the real one is stable.", "r²SCAN+U can choose the wrong magnetic order, or give one to a crystal that really has none."], "caution": "Some of these results are doubtful; see the notes after them.", "values": {"has_imaginary_modes": true, "most_imaginary_frequency_cm-1": -172, "most_imaginary_at": "A", "highest_frequency_cm-1": 643, "optical_frequencies_at_gamma_cm-1": [-126, -46, -45, 70, 86, 92, 103, 106, 108, 109, 112, 114, 114, 115, 119, 208, 223, 228, 282, 290, 291, 292, 299, 300, 327, 329, 339, 342, 343, 355, 361, 373, 413, 419, 429, 496, 497, 574, 614, 622, 630, 641], "frequencies_at_zone_boundary_cm-1": {"A": [-172, -164, -162, 74, 74, 77, 81, 110, 114, 114, 115, 124, 125, 134, 139, 140, 180, 181, 201, 210, 258, 264, 269, 273, 298, 304, 307, 309, 333, 359, 362, 364, 369, 374, 406, 423, 437, 441, 561, 567, 587, 590, 595, 640, 642], "M": [-124, 69, 85, 86, 90, 91, 119, 121, 129, 131, 136, 144, 153, 159, 160, 173, 225, 231, 234, 244, 244, 251, 264, 285, 285, 286, 294, 316, 319, 323, 331, 339, 377, 377, 416, 418, 428, 437, 441, 561, 582, 595, 604, 624, 629], "L": [-77, 75, 75, 84, 85, 98, 111, 115, 122, 126, 134, 150, 156, 157, 160, 173, 175, 237, 238, 247, 263, 266, 276, 283, 290, 294, 296, 307, 332, 335, 340, 348, 365, 418, 432, 438, 447, 487, 500, 530, 551, 600, 620, 625, 636]}, "dispersion_cm-1": {"(ζ, 0, 0)": {"ζ = 0": [-126, -46, -45, 0, 0, 0, 70, 86, 92, 103, 106, 108, 109, 112, 114, 114, 115, 119, 208, 223, 228, 282, 290, 291, 292, 299, 300, 327, 329, 339, 342, 343, 355, 361, 373, 413, 419, 429, 496, 497, 574, 614, 622, 630, 641], "ζ = 1/4*": [-107, -47, 54, 60, 84, 91, 96, 101, 106, 111, 118, 122, 129, 133, 141, 163, 166, 172, 204, 238, 257, 258, 264, 282, 294, 297, 320, 323, 330, 339, 343, 360, 367, 375, 392, 423, 429, 475, 498, 516, 581, 598, 613, 630, 635], "ζ = 1/2": [-110, 70, 82, 86, 89, 90, 113, 117, 117, 129, 134, 147, 156, 157, 158, 178, 223, 232, 236, 237, 244, 261, 276, 285, 285, 296, 296, 316, 323, 324, 333, 364, 376, 421, 424, 434, 437, 504, 515, 542, 571, 574, 616, 623, 636]}, "(ζ, ζ, 0)": {"ζ = 0": [-126, -46, -45, 0, 0, 0, 70, 86, 92, 103, 106, 108, 109, 112, 114, 114, 115, 119, 208, 223, 228, 282, 290, 291, 292, 299, 300, 327, 329, 339, 342, 343, 355, 361, 373, 413, 419, 429, 496, 497, 574, 614, 622, 630, 641], "ζ = 1/3*": [43, 67, 69, 73, 74, 75, 111, 112, 113, 129, 129, 131, 172, 189, 193, 210, 218, 222, 238, 241, 250, 251, 257, 278, 282, 297, 302, 315, 327, 327, 349, 351, 368, 429, 432, 433, 446, 448, 497, 525, 582, 603, 608, 623, 626], "ζ = 1/2": [-110, 70, 82, 86, 89, 90, 113, 117, 117, 129, 134, 147, 156, 157, 158, 178, 223, 232, 236, 237, 244, 261, 276, 285, 285, 296, 296, 316, 323, 324, 333, 364, 376, 421, 424, 434, 437, 504, 515, 542, 571, 574, 616, 623, 636]}, "(0, 0, ζ)": {"ζ = 0": [-126, -46, -45, 0, 0, 0, 70, 86, 92, 103, 106, 108, 109, 112, 114, 114, 115, 119, 208, 223, 228, 282, 290, 291, 292, 299, 300, 327, 329, 339, 342, 343, 355, 361, 373, 413, 419, 429, 496, 497, 574, 614, 622, 630, 641], "ζ = 1/4*": [-154, -134, -133, 45, 45, 76, 94, 97, 109, 113, 113, 115, 120, 123, 131, 131, 136, 154, 206, 236, 239, 256, 280, 284, 298, 303, 318, 320, 321, 349, 353, 361, 364, 365, 382, 414, 437, 455, 475, 546, 580, 614, 621, 628, 640], "ζ = 1/2": [-172, -164, -162, 74, 74, 77, 81, 110, 114, 114, 115, 124, 125, 134, 139, 140, 180, 181, 201, 210, 258, 264, 269, 273, 298, 304, 307, 309, 333, 359, 362, 364, 369, 374, 406, 423, 437, 441, 561, 567, 587, 590, 595, 640, 642]}}, "density_of_states": {"bin_width_cm-1": 40, "percent_of_modes": [0, 6, 12, 11, 6, 6, 7, 11, 9, 4, 6, 2, 3, 2, 3, 8, 0], "percent_imaginary": 3.4}, "mean_frequency_cm-1": null, "zero_point_energy_meV_per_atom": null, "vibrational_entropy_J_per_K_mol_atoms": null, "isochoric_heat_capacity_J_per_K_mol_atoms": null}, "structure": {"cell": {"a": 5.43, "c": 6.659}, "sites": [["La", "1a", 0, 0, 0], ["La", "2d", "1/3", "2/3", 0.3325], ["Cu", "2d", "1/3", "2/3", 0.8335], ["Co", "1b", 0, 0, 0.5], ["O", "3e", 0.5, 0, 0], ["O", "6i", 0.1637, 0.8363, 0.6643]], "relaxed_in": "r²SCAN+U (U = 2.3 eV on Co)", "starting_structure": "a calculated one from the Alexandria database"}, "ground_state": {"method": "r²SCAN+U", "program": "our DFT code", "energy_above_hull_meV_per_atom": 41, "magnetic_order": "antiferromagnetic"}, "notes_on_the_results": {"notes": ["The imaginary modes weren't calculated again with more k-points, although too few can make one where the bands are steep.", "There are imaginary modes at 6 of the 6 wavevectors that were calculated. The lowest calculated mode is 172i cm⁻¹ at A. It has 100% of its kinetic energy on O, and moves the atoms mostly perpendicular to c. O moves furthest. So the crystal, as calculated, would distort at 0 K, unless zero-point motion prevents it. Heat can make such a structure stable, which harmonic phonons can't show.", "The sums over the modes don't count as values, since they need every mode to be real. With every imaginary mode, which is 3.4% of all, taken as a real one of the same size, the sums over the zone give a mean frequency of 286 cm⁻¹, a zero-point energy of 53.1 meV per atom, and at 298 K an entropy of 24.4 and a heat capacity of 20.7 J/(K·mol of atoms).", "It's calculated as a metal, without LO–TO splitting, so if the real crystal has a gap, the top of each band of modes may be too low.", "The forces are those of its calculated antiferromagnetic order at 0 K.", "The remaining notes are on the crystal's structure and ground state.", "In its magnetic order, a distortion strains the crystal by up to 0.7% and shifts atoms by up to 0.01 Å, which is averaged out in the structure that is given.", "The crystal comes out as a metal with its U, which suits insulators: a U favours moments, and an order of charges or orbitals that would open a gap can be missed."]}, "run_times": {"this_property": ["Our DFT code, r²SCAN+U single point, 130 runs (spin-polarised): from 37 s (30 atoms, 128 k-points) to 6.5 min (60 atoms, 64 k-points) on 16 vCPUs, summing to 6.4 h.", "phonopy, phonon spectrum and thermal properties from given force constants (15 atoms): 3 s on 4 vCPUs (AMD EPYC).", "phonopy, phonon density of states from given force constants (15 atoms): 2 s on 4 vCPUs (AMD EPYC).", "phonopy, phonon dispersion from given force constants (15 atoms): 1 s on 4 vCPUs (AMD EPYC).", "Together these used 103 vCPU-hours."]}}